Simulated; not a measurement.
{"formula": "Ba2UO2(PO4)2", "space_group": "C2/m", "property": "relaxed structure and formation energy", "method": {"name": "r²SCAN", "program": "dft", "known_error": "On compounds of Pa to Cm in our tests, with or without rVV10, it missed over 50 measured formation enthalpies by 0.07 to 0.08 eV per atom and 147 volumes by 2.2% on average."}, "notes": ["A learned potential took the relaxation's first steps, and DFT finished it. No distortion of lower symmetry was looked for, except any that an order of spins or orbitals brings, so the crystal may be unstable against one.", "The values with spin–orbit coupling rest on a further run, with no atom moved. All the others leave it out. With Pa to Cm we haven't tested the coupling's effect on the formation energy against measurement, and it can differ much between functionals and between programs.", "The hull is built from a list of measured and predicted phases of these elements, in the same method. Most of those were relaxed by a learned potential and then loosely by DFT, which in a few left the potential's cell as it was.", "In our tests the cohesive energies of Th to Cm missed by up to 1 eV per atom.", "A label such as O1 counts that element's sites, in the structure's order.", "The formation energy is relative to bcc Ba, α-U, black P (measured enthalpies usually start from red P or else from white P, which lies higher) and O₂ molecules.", "A real form can lie above another if it is made at high pressure or temperature. DFT can also misrank two forms, as r²SCAN puts rutile above anatase, and hcp Co above bcc.", "Uranium has no stable isotope, so this crystal is radioactive.", "Where empty 5f levels set the gap, that in r²SCAN can be far narrower than a hybrid functional's, and we haven't tested it against measurement.", "With spin–orbit coupling a gap in r²SCAN is usually too narrow, so it needn't be nearer the real one than the gap without."], "caution": "Some of these results are doubtful; see the notes after them.", "structure": {"cell": {"a": 12.634, "b": 5.457, "c": 7.004, "beta": 103.1}, "sites": [["Ba", "4i", 0.3382, 0, 0.2942], ["U", "2a", 0, 0, 0], ["P", "4i", 0.3518, 0, 0.7758], ["O", "4i", 0.0302, 0, 0.7625], ["O", "4i", 0.244, 0, 0.6264], ["O", "4i", 0.4486, 0, 0.6811], ["O", "8j", 0.1425, 0.2733, 0.0845]], "relaxed_in": "r²SCAN", "before_relaxation": {"source": "a measured one from the Crystallography Open Database", "space_group": "C2/m", "cell": {"a": 12.602, "b": 5.388, "c": 6.953, "beta": 102.62}, "sites": [["Ba", "4i", 0.3366, 0, 0.2921], ["U", "2a", 0, 0, 0], ["P", "4i", 0.3528, 0, 0.7803], ["O", "4i", 0.0313, 0, 0.7614], ["O", "4i", 0.2475, 0, 0.6305], ["O", "4i", 0.4489, 0, 0.6794], ["O", "8j", 0.1424, 0.2728, 0.0842]]}}, "values": {"formation_energy_eV_per_atom": -3.104, "energy_above_hull_meV_per_atom": 6, "cohesive_energy_eV_per_atom": 6.08, "band_gap_eV": 2.52, "gap_is_direct": true, "least_direct_gap_eV": 2.52, "density_g_per_cm3": 5.19, "volume_Å3_per_atom": 15.68, "magnetic_order": "none", "formation_energy_with_spin_orbit_eV_per_atom": -3.111, "band_gap_with_spin_orbit_eV": 2.35, "least_direct_gap_with_spin_orbit_eV": 2.38, "dimensions_of_bonding": 3, "is_polar": false, "nearest_neighbours_Å": {"P–O": 1.52, "U–O": 1.79, "Ba–O": 2.66}, "neighbours": {"Ba": "11 O at 2.66 to 3.27 Å", "U": "6 O (2 at 1.79 and 4 at 2.31 Å, the nearest two 180° apart) [UO₆ octahedron, uneven bonds, angles 80 to 100°]", "P": "4 O (2 at 1.52 and 2 at 1.57 Å)", "O1": "1 U at 1.79 Å and 2 Ba at 3.27 Å", "O2": "1 P at 1.52 Å and 3 Ba (1 at 2.84 and 2 at 3.02 Å)", "O3": "1 P at 1.52 Å and 2 Ba at 2.66 and 2.75 Å", "O4": "1 P at 1.57 Å, 1 U at 2.31 Å and 2 Ba at 2.97 and 2.99 Å"}, "shortest_distances_of_other_pairs_Å": {"Ba–P": 3.34}, "lowest_mixture_of_other_formulas": [{"formula": "Ba2P2O7", "space_group": "Pnma", "share_of_atoms": 0.733, "formation_energy_eV_per_atom": -3.018, "structure_is_from": "the Materials Project"}, {"formula": "UO3", "space_group": "I4/mmm", "share_of_atoms": 0.267, "formation_energy_eV_per_atom": -3.24, "structure_is_from": "our own calculations"}], "energy_above_that_mixture_meV_per_atom": -26}, "measured": ["Measured at an unlisted temperature: a = 12.602 Å, b = 5.388 Å, c = 6.953 Å and β = 102.62° (Wu et al., Inorganic Chemistry, 2014; COD 4340349). The relaxed volume is 2.1% larger. In the measured cell, the relaxed fractional coordinates put every atom within 0.05 Å of its measured place.", "Measured: volume 15.35 Å³/atom (293 K, diffraction)."], "notes_on_the_results": {"notes": ["In a separate calculation of its elastic constants at 0 K, a strain lowered the structure's energy, so it came out mechanically unstable. These values are for it undistorted.", "Through its 11 O, Ba shares edges with 7 Ba, 3 U and 4 P, and a corner with 1 P. Through its 6 O, U shares edges with 6 Ba, and corners with 4 P. Through its 4 O, P shares edges with 4 Ba, and corners with 1 Ba and 2 U.", "The crystal lies 6 meV per atom above another structure of this formula, a measured one (COD 4340351) in space group P-1. That structure has a formation energy of −3.110 eV per atom and 15.9 Å³ per atom, and is listed with 30 atoms in its primitive cell. On its own mesh of k-points, that structure's gap is 2.5 eV in r²SCAN.", "The relaxed crystal is itself among the listed phases, one from the Materials Project, and the Materials Project or the COD lists a sample in its space group.", "No moments survive from a start with parallel spins.", "The band gap is direct, at a point near k = (0.11, 0, −0.26). The conduction bands are as low at the zone-boundary point k = (1, 0, −0.5), to within 0.01 eV. Here k is in the reciprocal axes of the conventional cell."]}, "run_times": {"relaxation_and_ground_state": ["r²SCAN single point, 3 runs (15 atoms): from 7 s (30 k-points) to 33 s (192 k-points) on 4 vCPUs, summing to 62 s.", "r²SCAN relaxation (15 atoms, 48 k-points, 9 steps): 50 s on 4 vCPUs (AMD EPYC 9R45).", "r²SCAN single point with band energies, 2 runs (15 atoms, 48 k-points): 16 s (bands at 23 k-points) and 34 s (bands at 89 k-points) on 4 vCPUs (Intel Xeon Platinum 8488C).", "r²SCAN+SOC single point with band energies, 2 runs (15 atoms, 30 k-points): 54 s (bands at 11 k-points) and 14 min (with a search for the band edges over many further k-points) on 4 vCPUs.", "Together these used 69 vCPU-minutes."]}}